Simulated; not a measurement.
{"formula": "Cs4MnSbCl12", "space_group": "P4/mmm", "property": "magnetic ordering temperature, exchange couplings and magnons", "method": {"name": "r²SCAN+U+rVV10 (U = 1.7 eV on Mn) fit to collinear orders' energies, with a classical Monte Carlo", "program": "The DFT code and UppASD 6.0.2", "known_error": "On oxides and fluorides with a U it was mostly too low, and came within a quarter of the measured ordering temperature for 7 of 9 in our first test but only 1 of 11 in a second, where it gave 0.1 to 2 times the measured one, and it was far too high for a ferromagnetic iodide."}, "notes": ["The couplings are from the energies of collinear orders, with the relaxed crystal held. 10 runs were made, in cells of up to 36 atoms. The k-meshes have 16 to 27 points.", "The Curie–Weiss temperature is much rougher than an ordering temperature, and can have the wrong sign where couplings compete.", "With the same couplings, quantum spins S would have mean-field and Curie–Weiss temperatures (S + 1)/S times as large as these classical ones.", "With a U the couplings and magnons may still be too strong. Classical spins order too low, which can hide that in the temperature.", "The values leave out spin–orbit coupling.", "The remaining notes are on the crystal's structure and ground state.", "In our tests on five chlorides and bromides, the gap in r²SCAN with a U was up to 1.5 eV too narrow.", "r²SCAN+U+rVV10 can choose the wrong magnetic order, or give one to a crystal that really has none."], "caution": "Some of these results are doubtful; see the notes after them.", "values": {"neel_temperature_K": null}, "structure": {"cell": {"a": 7.315, "c": 9.98}, "sites": [["Cs", "4i", 0, 0.5, 0.2269], ["Mn", "1a", 0, 0, 0], ["Sb", "1d", 0.5, 0.5, 0.5], ["Cl", "2g", 0, 0, 0.2312], ["Cl", "2h", 0.5, 0.5, 0.2609], ["Cl", "4j", 0.238, 0.238, 0], ["Cl", "4k", 0.2669, 0.2669, 0.5]], "relaxed_in": "r²SCAN+U+rVV10 (U = 1.7 eV on Mn)", "starting_structure": "a guess, made by putting other elements into another crystal's structure, and relaxing or resizing it with learned potentials"}, "ground_state": {"method": "r²SCAN+U+rVV10", "program": "dft", "energy_above_hull_meV_per_atom": 0, "magnetic_order": "antiferromagnetic"}, "notes_on_the_results": {"notes": ["The fit is too poor for any of the figures below to be given as a value. Such a misfit comes from couplings of more than two spins, from orbitals that are filled differently in different orders, or from longer couplings than could be fitted.", "They are fitted to E = −Σ J e·e over pairs of unit vectors, so a positive J favours parallel spins. There are 2 couplings, out to 10.0 Å, which take in those of longer bonds. Of the couplings, 1 is too small to tell from none, and taken as none. The fit misses the energies by 0.71 meV per spin, where those energies span 1.9 meV per spin. The spins are Mn 4.0 μB, by the orders' net moments.", "The chief couplings in meV, each with the first atom's number of such neighbours: Mn–Mn +0.33 (2 at 9.98 Å).", "All of one atom's couplings add up to: Mn +0.65 meV.", "In the model this order is stable against every small turn, so no spiral, canting or other order lies lower.", "In a classical Monte Carlo (UppASD) it orders at 0.05 K, against 2.5 K in mean field. Its couplings of over a twentieth of the strongest join the spins only into chains. The Monte Carlo's figure then rests on what little holds the order together, and on the shape of the sample that was simulated, so it isn't given as a value. Whether and where the real crystal orders would also depend on quantum fluctuations and on the anisotropy, which is left out. The Curie–Weiss temperature is +2.5 K for these classical spins.", "Magnons, by UppASD's linear spin-wave theory without anisotropy: their band is 0.66 meV wide, and the long waves depend too much on distant couplings to be settled.", "The remaining notes are on the crystal's structure and ground state.", "The spins lie 7.3 Å or more apart and hardly couple, so they would be paramagnetic at all but the lowest temperatures.", "The ground state's band edges weren't searched for again with spin–orbit coupling, so its gap with that may be too wide."]}, "run_times": {"this_property": ["r²SCAN+U+rVV10 single point, 10 runs (36 atoms, spin-polarised): from 10 s (16 k-points) to 33 s (3×3×3 k-mesh) on 16 vCPUs, summing to 3.5 min.", "UppASD, classical Heisenberg Monte Carlo temperature scan with the model's ground state and spin waves (2 spins and 2 couplings per cell, supercells of some thousands of spins): 27 s on 16 vCPUs (AMD EPYC).", "Together these used 62 vCPU-minutes."]}}